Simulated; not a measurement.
{"formula": "C14H12N2O8", "space_group": "P-1", "property": "electric field gradients and quadrupole couplings", "method": {"name": "r²SCAN+rVV10", "program": "dft", "known_error": "In our tests on 74 crystals, 83 quadrupole couplings of various elements lay typically 10% from the measured ones, and within 25% four times in five, though small ones can be far off."}, "notes": ["The gradients are for atoms at rest. Vzz is the tensor's principal value of largest size. A coupling is the size of eQVzz/h, for the isotope's tabulated quadrupole moment Q (Stone, IAEA, INDC(NDS)-0833, 2021). A site's number counts its element's sites in the structure's order.", "Our tests had no ²H, and no ¹⁴N in a molecule. Where water or a CH₃, NH₃ or NH₄ group turns, a measured coupling is an average, and can be far smaller.", "The remaining notes are on the crystal's structure and ground state.", "In a crystal of molecules, the gap in r²SCAN+rVV10 was typically 35 to 45% narrower than by G₀W₀ in our tests."], "caution": "Some of these results are doubtful; see the notes after them.", "values": {"sites": {"C1": {"Vzz_1e21_V_per_m2": -3.63, "asymmetry": 0.9}, "C2": {"Vzz_1e21_V_per_m2": -3.61, "asymmetry": 0.85}, "C3": {"Vzz_1e21_V_per_m2": 3.21, "asymmetry": 0.26}, "C4": {"Vzz_1e21_V_per_m2": 3.27, "asymmetry": 0.28}, "C5": {"Vzz_1e21_V_per_m2": 3.36, "asymmetry": 0.01}, "C6": {"Vzz_1e21_V_per_m2": 3.47, "asymmetry": 0.36}, "C7": {"Vzz_1e21_V_per_m2": 3.88, "asymmetry": 0.88}, "H1": {"Vzz_1e21_V_per_m2": 2.77, "asymmetry": 0.05, "isotope": "2H", "quadrupole_coupling_size_MHz": 0.191, "highest_NQR_line_MHz": 0.146}, "H2": {"Vzz_1e21_V_per_m2": 2.63, "asymmetry": 0.08, "isotope": "2H", "quadrupole_coupling_size_MHz": 0.182, "highest_NQR_line_MHz": 0.14}, "H3": {"Vzz_1e21_V_per_m2": 3.04, "asymmetry": 0.07, "isotope": "2H", "quadrupole_coupling_size_MHz": 0.21, "highest_NQR_line_MHz": 0.161}, "H4": {"Vzz_1e21_V_per_m2": 1.85, "asymmetry": 0.15, "isotope": "2H", "quadrupole_coupling_size_MHz": 0.128, "highest_NQR_line_MHz": 0.1}, "H5": {"Vzz_1e21_V_per_m2": 2.8, "asymmetry": 0.08, "isotope": "2H", "quadrupole_coupling_size_MHz": 0.193, "highest_NQR_line_MHz": 0.149}, "H6": {"Vzz_1e21_V_per_m2": 2.81, "asymmetry": 0.07, "isotope": "2H", "quadrupole_coupling_size_MHz": 0.194, "highest_NQR_line_MHz": 0.149}, "O1": {"Vzz_1e21_V_per_m2": -13.1, "asymmetry": 0.45, "isotope": "17O", "quadrupole_coupling_size_MHz": 8.11, "highest_NQR_line_MHz": 2.35}, "O2": {"Vzz_1e21_V_per_m2": 12.1, "asymmetry": 0.24, "isotope": "17O", "quadrupole_coupling_size_MHz": 7.47, "highest_NQR_line_MHz": 2.21}, "O3": {"Vzz_1e21_V_per_m2": -15.0, "asymmetry": 0.03, "isotope": "17O", "quadrupole_coupling_size_MHz": 9.28, "highest_NQR_line_MHz": 2.78}, "O4": {"Vzz_1e21_V_per_m2": -12.3, "asymmetry": 0.48, "isotope": "17O", "quadrupole_coupling_size_MHz": 7.63, "highest_NQR_line_MHz": 2.2}, "N": {"Vzz_1e21_V_per_m2": -2.42, "asymmetry": 0.6, "Vzz_axis": "towards a neighbouring H", "isotope": "14N", "quadrupole_coupling_size_MHz": 1.19, "highest_NQR_line_MHz": 1.08}}}, "structure": {"cell": {"a": 3.587, "b": 9.712, "c": 10.355, "alpha": 116.48, "beta": 97.77, "gamma": 95.42}, "sites": [["C", "2i", 0.0453, 0.2106, 0.4924], ["C", "2i", 0.0327, 0.1876, 0.2567], ["C", "2i", 0.272, 0.3565, 0.5566], ["C", "2i", 0.2542, 0.3336, 0.3153], ["C", "2i", 0.3221, 0.7597, 0.1827], ["C", "2i", 0.3808, 0.4215, 0.4678], ["C", "2i", 0.4573, 0.7516, 0.044], ["H", "2i", 0.0702, 0.8858, 0.8599], ["H", "2i", 0.0572, 0.8427, 0.4438], ["H", "2i", 0.1606, 0.5414, 0.932], ["H", "2i", 0.2458, 0.9799, 0.6974], ["H", "2i", 0.3262, 0.3754, 0.2397], ["H", "2i", 0.3549, 0.4162, 0.6752], ["O", "2i", 0.0976, 0.6438, 0.1658], ["O", "2i", 0.33, 0.6206, 0.9208], ["O", "2i", 0.3318, 0.1416, 0.9535], ["O", "2i", 0.4492, 0.8831, 0.2997], ["N", "2i", 0.0656, 0.8697, 0.6542]], "relaxed_in": "r²SCAN+rVV10", "starting_structure": "a measured one from the Crystallography Open Database"}, "ground_state": {"method": "r²SCAN+rVV10", "program": "dft", "energy_above_hull_meV_per_atom": 195, "magnetic_order": "none"}, "notes_on_the_results": {"notes": ["By Löwdin's projections, N's p orbital along the axis of Vzz holds 1.37 electrons, and the two across it 1.26 each on average. These counts move charge from anions to cations, so they compare only between sites with like neighbours, and to about 0.03 electron. In our tests an imbalance of under 0.2 electron followed the gradient poorly.", "Where the asymmetry is near 1, Vzz's sign and axis say little."]}, "run_times": {"this_property": ["r²SCAN+rVV10 single point with electric field gradients (36 atoms, 144 k-points): 13 s on 16 vCPUs (AMD EPYC).", "r²SCAN+rVV10 single point (36 atoms, 144 k-points): 24 s on 16 vCPUs (AMD EPYC).", "Together these used 9.9 vCPU-minutes."]}}